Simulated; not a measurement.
{"film": "amorphous Ge₂As₃Se₅", "guest": "Tl", "charge": "+1", "method": "Plane-wave PAW DFT in our DFT code, at Γ, in fixed periodic cells with one added atom of the guest. Many starts were proposed by a learned potential, and r²SCAN found every structure here, with a cutoff of 330 eV, coarse grids and a held total spin. Energies are single points at those structures, with a free spin and the program's search for lower electronic states, in r²SCAN, r²SCAN+rVV10 and PBEsol at 570 eV, and in HSE06 and DD-PBE0 at 510 eV. (The cutoffs are smooth, and the program's warnings quote their upper ends, 10% higher.) Another method may prefer another site, spin or path than r²SCAN's. DD-PBE0 is PBE0 with 1/ε∞ of exact exchange, here 0.14. A full shell with a wide gap was tested for a magnetic state only in r²SCAN. There is no spin–orbit coupling, and no thermal or zero-point term. A cell's highest filled and lowest empty Kohn–Sham levels are given where they lie at the guest, shifted for its images, which can put them outside the gap.", "cells": "The film is modelled by 6 periodic cells, with no surface, which were chosen from 10 for a low energy and a wide gap. First a learned NEP potential quenched them from the melt at a median rate of about 0.5 K/ps under 0.3 GPa, and the learned PET-MAD-S 1.6 annealed those. r²SCAN, in an earlier build of our DFT code, then aged each by keeping whichever of over 100 local disturbances lowered it, and r²SCAN+rVV10 relaxed it to zero stress. This record uses 2 of them.", "check_against_measurements": "This film and charge haven't been checked. In the method's main check, which it missed, singly charged ions' barriers in SiO₂ and As₂Se₃ were about a quarter too low. Six looser comparisons were from 56% too low to 31% too high, and four disputed or doubtful measurements were missed by factors of 2 to 9.", "known_errors": "Cells' barriers scatter by a median 21% of their mean. A missed chain leaves a barrier too high, and a missed site too low. Searched twice as hard from another seed, 11 barriers under 2.8 eV moved by a mean of 7% (37% at worst). Higher ones are usually too high: 11 moved by a mean of 12% (39% at worst), mostly downwards. The RPA, at r²SCAN's structures, differed from 113 full shells' barriers by a mean of 4%, and VASP's r²SCAN from 14 barriers by 1%. In cells four times as large, 9 barriers at charge +1 moved by a mean of 1.4%, and 3 other saddles weren't found again. Real films have rarer and deeper traps, and other defects, than a few small cells do.", "film_alone": {"atoms_in_a_cell": {"As": 30, "Ge": 20, "Se": 50}, "density_g_per_cm3": 4.48, "r²SCAN_permittivity_at_Γ_as_a_median_of_three_cells": {"static": 9.21, "optical": 6.99}, "gap_at_Γ_eV": {"r²SCAN": 1.32, "r²SCAN+rVV10": 1.31, "PBEsol": 1.06, "HSE06": 1.78, "DD-PBE0": 1.85}, "flaws_summed_over_these_cells": {"As with 4 bonds": 1, "Ge with 3 bonds": 2, "Ge with 2 bonds": 2, "Se with 3 bonds": 3, "Se with 1 bonds": 2}}, "definitions": "A cell's barrier is the highest top on the lowest chain of hops found that takes the guest from its lowest site to a site at least 10 Å away, and counts from the lowest site. The search, in r²SCAN, pulled the guest from the low sites in many directions, ran elastic bands between some of them, converged the saddles that mattered, and relaxed to both sides of each. The other methods were run only at the first site and r²SCAN's one or two highest tops, so they can miss their own highest. It's that atom's own barrier, with no field and no other defect. The charge is the whole cell's, and the barrier has no correction for its images. The film's strain energy is that of its atoms as they stand, with the guest taken away, over the untouched film. Its lasting change compares the last site with the first, each emptied and relaxed. Two of the film's atoms count as bonded up to 0.33 Å over their covalent radii's sum, unless both are Si, Ge, B or P and they share two or more N, O or C neighbours. A bond is listed as broken or made only if their distance also changes by over 0.5 Å, and a metal's contacts with metals, Si or Ge aren't listed.", "this_charge's_mean_energy_over_the_stablest_at_mid-gap_eV": {"r²SCAN": 0.0, "HSE06": 0.0}, "mean_barrier_eV": {"r²SCAN": 0.99, "r²SCAN+rVV10": 1.0, "PBEsol": 0.7, "HSE06": 0.94, "DD-PBE0": 0.93}, "methods_spread_percent_of_r²SCAN's": 30, "methods_agree_on_the_cells'_order": true, "rates": {"about": "log₁₀ of the rate a second of such a move, from each method's mean barrier, with an assumed prefactor of 10¹³ a second, no field, and the film and the charge unchanged. An error of 0.2 eV is 1.5 powers of ten at 400 °C.", "100 °C": {"r²SCAN": -0.4, "r²SCAN+rVV10": -0.5, "PBEsol": 3.5, "HSE06": 0.3, "DD-PBE0": 0.4, "r²SCAN's_slowest_and_fastest_cells": [-2.3, 1.5]}, "400 °C": {"r²SCAN": 5.6, "r²SCAN+rVV10": 5.5, "PBEsol": 7.8, "HSE06": 6.0, "DD-PBE0": 6.0, "r²SCAN's_slowest_and_fastest_cells": [4.5, 6.6]}}, "by_cell": {"cell 1": {"search": "111 pulls and 7 bands met 29 sites and 4 converged saddles, in 4,620 force calls, of which the last 3,920 gained little or nothing.", "barrier_eV": {"r²SCAN": 1.13, "r²SCAN+rVV10": 1.14, "PBEsol": 0.91, "HSE06": 1.11, "DD-PBE0": 1.08}, "r²SCAN": {"lowest_site": {"film's_bonds_changed": "none", "neighbours_Å": "Se 3.17, Se 3.21", "guest's_Bader_charge_e": 0.61, "cell's_moment_μB": 0, "film's_strain_energy_eV": 0.08, "atoms_within_3.6_Å_of_the_guest_xyz": "Se 2.21 -1.47 1.73; Se 2.64 1.69 -0.67; Se 0.42 3.01 1.74; Se -0.34 0.22 3.52"}, "highest_top": {"distance_from_the_lowest_site_Å": 3.2, "film's_bonds_changed_since_then": "none", "neighbours_Å": "Se 3.02, Se 3.04, Se 3.16", "guest's_Bader_charge_e": 0.61, "cell's_moment_μB": 0, "film's_strain_energy_eV": 0.57, "atoms_within_3.6_Å_of_the_guest_xyz": "Se -0.71 -1.95 -2.19; Se 1.18 2.65 -0.92; Se -0.48 -2.29 2.12; Se -0.38 1.61 2.80"}, "hops": [{"top_eV": 1.13, "neighbours_at_the_top_Å": "Se 3.02, Se 3.04, Se 3.16", "next_site_eV": 0.28, "neighbours_there_Å": "Se 3.21", "guest_moves_Å": 5.3, "film's_largest_move_Å": 0.3}, {"top_eV": 0.51, "neighbours_at_the_top_Å": "Se 3.20", "next_site_eV": 0.25, "neighbours_there_Å": "Se 3.21", "guest_moves_Å": 7.5, "film's_largest_move_Å": 0.4, "lesser_sites_passed": 1}, {"top_eV": 0.74, "top_is": "the highest point of a pull or a band, as no saddle converged", "neighbours_at_the_top_Å": "Se 3.02, Se 3.22", "next_site_eV": 0.33, "neighbours_there_Å": "Se 3.07, Se 3.11, Se 3.14", "guest_moves_Å": 4.0, "film's_largest_move_Å": 0.5}], "film's_bonds_changed_at_the_end": "none", "lasting_change_in_the_film_eV": 0.0}}, "cell 2": {"search": "76 pulls and 6 bands met 38 sites and 10 converged saddles, in 5,401 force calls, of which the last 3,841 gained little or nothing.", "barrier_eV": {"r²SCAN": 0.85, "r²SCAN+rVV10": 0.85, "PBEsol": 0.49, "HSE06": 0.77, "DD-PBE0": 0.77}, "r²SCAN": {"lowest_site": {"film's_bonds_changed": {"broken": {"As–Se": 1}, "made": {"As–Se": 1}}, "neighbours_Å": "Se 3.25", "guest's_Bader_charge_e": 0.61, "cell's_moment_μB": 0, "film's_strain_energy_eV": -0.11, "atoms_within_3.6_Å_of_the_guest_xyz": "Se -2.93 -0.57 1.29; Se -2.26 1.73 -1.61; Se -1.67 -2.14 -1.87; Se 0.60 1.55 2.90; As 3.14 -1.08 -0.87; Se -0.46 -2.43 2.45"}, "highest_top": {"distance_from_the_lowest_site_Å": 7.8, "film's_bonds_changed_since_then": "none", "neighbours_Å": "Se 2.95, Se 3.17", "guest's_Bader_charge_e": 0.55, "cell's_moment_μB": 0, "film's_strain_energy_eV": 0.4, "atoms_within_3.6_Å_of_the_guest_xyz": "Se -0.13 2.93 0.24; Se -1.67 0.90 -2.54; Ge -1.79 1.87 1.98; Se 1.09 0.28 3.09; Se -1.62 -2.58 -1.31; Ge 0.59 -3.18 -0.73; As 2.35 -1.74 -1.69; Ge 2.17 -1.62 2.14; Se 3.35 -0.77 0.28"}, "hops": [{"top_eV": 0.65, "neighbours_at_the_top_Å": "Se 3.00, Se 3.07, Se 3.13", "next_site_eV": 0.08, "neighbours_there_Å": "Se 3.11, As 3.17, Se 3.23", "guest_moves_Å": 4.9, "film's_largest_move_Å": 0.4}, {"top_eV": 0.85, "neighbours_at_the_top_Å": "Se 2.95, Se 3.17", "next_site_eV": 0.24, "neighbours_there_Å": "Se 2.98, Se 3.07, Se 3.10, Se 3.22", "guest_moves_Å": 5.4, "film's_largest_move_Å": 2.2}, {"top_eV": 0.67, "neighbours_at_the_top_Å": "Se 2.98, Se 3.06, Se 3.07, Se 3.18", "next_site_eV": 0.2, "neighbours_there_Å": "Se 3.17, Se 3.22, Se 3.25", "guest_moves_Å": 3.6, "film's_largest_move_Å": 2.6}], "film's_bonds_changed_at_the_end": {"broken": {"Ge–Se": 1}, "made": {"Ge–Se": 1}}, "lasting_change_in_the_film_eV": -0.01}}}, "doubts": ["Some of these results are doubtful; see the notes after them."], "notes_on_the_results": {"doubts": ["At the lowest site in cell 1, the guest binds to or undoes a flaw of the cell's own (Ge with 2 bonds), which may hold some of the charge, and may be rarer in a real film.", "At the lowest site in cell 2, the guest binds to or undoes a flaw of the cell's own (Se with 1 bonds, Se with 3 bonds), which may hold some of the charge, and may be rarer in a real film."]}, "run_times": ["further relaxations at one charge, in r²SCAN at the searches' cutoff, in our DFT code, 2 runs (101 atoms): 113 to 155 s each on one H100.", "a stretch of the search for hops, in r²SCAN at the searches' cutoff, in our DFT code, 2 runs (101 atoms): 603 to 649 s each on one H100.", "single points in r²SCAN, with the search for lower states, in our DFT code, 5 runs (100 to 101 atoms): 348 to 1,161 s each on 8 vCPUs (AMD EPYC 9755).", "single points in r²SCAN, then r²SCAN+rVV10, then PBEsol, with the search for lower states, in our DFT code, 5 runs (101 atoms): 453 to 587 s each on 8 vCPUs (AMD EPYC 9755).", "single points in HSE06, then DD-PBE0, with the search for lower states, in our DFT code, 5 runs (101 atoms): 47 to 53 s each on one H100.", "relaxations of the film with the guest taken out, in r²SCAN at the searches' cutoff, in our DFT code, 2 runs (100 atoms): 478 to 1,299 s each on 4 vCPUs (AMD EPYC 9755)."]}